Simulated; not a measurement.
{"formula": "Cd4Se3S", "space_group": "Pmn2_1", "property": "orbital make-up of the electronic states", "method": {"name": "r²SCAN+rVV10, with Löwdin's projections of the states", "program": "our DFT code", "known_error": "In our tests on 61 crystals, our DFT code and VASP agreed within 0.05 eV on a centre and 1 point on a share nine times in ten, but another choice of orbitals often changes a share by 10 to 60% of itself, and typically moves a centre by 0.1 eV, or by 0.3 for an early metal's d and 0.7 for a metal's p."}, "notes": ["Our DFT code projects the states on free atoms' orbitals, made orthogonal by Löwdin's method, and our own script averages over energy, so counts and shares are approximate.", "A shell's centre is the mean energy of the middle 80% of its filled states, over all its element's atoms, and its marks are the means around their 10% and 90% points. Its count includes its share of the bonds, so a formally empty shell has one too.", "In our tests against measurement (in arXiv:1505.05245 and arXiv:2007.11150), r²SCAN put the d states of Zn and Cd 1.6 to 3.2 eV too high.", "Energies are from the valence-band top, and states are counted down to −17 eV. A shell may have gaps between its marks, so its centre is a mean and needn't be a level. Weight in a distant band can pull a mark far out, and the centre too.", "The shares of the highest filled and the lowest empty state are means over any states that are degenerate with them. Those within 0.3 eV can differ, since a flatter band nearby can outweigh that state.", "These states are calculated without spin–orbit coupling, which would split Se 4p.", "The remaining notes are on the crystal's structure and ground state.", "The gap in r²SCAN+rVV10 is typically 20 to 30% too narrow, by our tests."], "caution": "Some of these results are doubtful; see the notes after them.", "values": {"filled_shells": {"Cd 4d": {"electrons_per_atom": 10.0, "centre_eV": -7.79, "lower_mark_eV": -8.0, "upper_mark_eV": -7.4}, "Se 4p": {"electrons_per_atom": 5.2, "centre_eV": -1.92, "lower_mark_eV": -4.6, "upper_mark_eV": -0.6}, "S 3p": {"electrons_per_atom": 5.2, "centre_eV": -2.3, "lower_mark_eV": -5.0, "upper_mark_eV": -0.9}}, "shares_within_0.3_eV_of_the_valence_band_top_percent": {"Se 4p": 74, "S 3p": 18, "Cd 4d": 6, "the rest": 2}, "shares_within_0.3_eV_of_the_conduction_band_bottom_percent": {"Se 4p": 7, "S 3p": 2, "the rest": 91}, "shares_of_the_highest_filled_state_percent": {"Se 4p": 74, "S 3p": 18, "Cd 4d": 7, "the rest": 1}, "shares_of_the_lowest_empty_state_percent": {"the rest": 100}}, "structure": {"cell": {"a": 8.544, "b": 7.399, "c": 6.966}, "sites": [["Cd", "2a", 0, 0.1551, 0], ["Cd", "2a", 0, 0.83, 0.4846], ["Cd", "4b", 0.2437, 0.6707, 0.0009], ["Se", "2a", 0, 0.1633, 0.6203], ["Se", "4b", 0.2491, 0.3324, 0.1211], ["S", "2a", 0, 0.8316, 0.1202]], "relaxed_in": "r²SCAN+rVV10", "starting_structure": "a calculated one from the Alexandria database"}, "ground_state": {"method": "r²SCAN+rVV10", "program": "our DFT code", "energy_above_hull_meV_per_atom": 2, "magnetic_order": "none"}, "notes_on_the_results": {"notes": ["At the conduction-band bottom the band is so light that few k-points lie near it, so the shares within 0.3 eV of it may be off by 10 points.", "The rest of the states lies in shells that aren't named, such as most elements' outer s, or in no orbital, as between the atoms. At the conduction-band bottom it is so large that the named shells are a poor description. Most metals' empty p shells aren't projected on, so their neighbours' counts and shares take in part of that weight."]}, "run_times": {"this_property": ["Our DFT code, r²SCAN+rVV10 single point with density of states (16 atoms, 48 k-points, 448-point k-mesh for the density of states): 69 s on 16 vCPUs (AMD EPYC)."]}}